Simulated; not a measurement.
{"formula": "Bi2SnS4", "space_group": "R-3m", "property": "refractive index and optical absorption", "method": {"name": "r²SCAN with spin–orbit coupling, by independent particles, with the shift that would give HSE06's gap without the coupling, and without excitons, local fields or phonons", "program": "dft", "known_error": "In our tests it missed 15 measured gaps of compounds of Tl, Pb or Bi by 0.4 eV on average, mostly too low, and eight refractive indices were 4% too high."}, "notes": ["Each transition is smeared by 0.1 eV, which limits how well an onset is placed.", "Local fields would lower the index and the absorption most for light polarised perpendicular to its layers. In our tests on four layered semiconductors, that index less the one within the layers was 0.2 to 0.6 too high, so a large birefringence may be half the real one, and a small one many times too small or of the wrong sign.", "The remaining notes are on the crystal's structure and ground state.", "The ground state's two gaps alone don't show whether spin–orbit coupling has inverted the bands.", "Without spin–orbit coupling, the gap in r²SCAN+rVV10 of a compound of Pb, Bi or Po can be far wider than the real one, as it is in PbTe and Bi₂Te₃.", "With spin–orbit coupling a gap in r²SCAN+rVV10 is usually too narrow, unless the bands are inverted, so it needn't be nearer the real one than the gap without."], "caution": "The crystal's structure or ground state is in some doubt; see the notes after the results.", "values": {"refractive_index_at_long_wavelengths": 4.32, "electronic_permittivity": 18.7, "refractive_index_at_589_nm": 4.56, "refractive_index_at_589_nm_by_polarisation": {"across c": 4.53, "along c": 4.63}, "birefringence_at_long_wavelengths": 0.34, "birefringence_at_589_nm": 0.096, "abbe_number": null, "onset_of_direct_absorption_at_1_per_μm_eV": 0.75, "onset_above_band_gap_eV": 0.22, "onset_of_direct_absorption_at_10_per_μm_eV": 1.3, "direct_absorption_at_589_nm_per_μm": 42, "efficiency_of_an_ideal_solar_cell_0.5_μm_thick_by_direct_absorption_percent": 14.2}, "structure": {"cell": {"a": 4.036, "c": 38.141}, "sites": [["Bi", "6c", 0, 0, 0.4269], ["Sn", "3a", 0, 0, 0], ["S", "6c", 0, 0, 0.1305], ["S", "6c", 0, 0, 0.2891]], "relaxed_in": "r²SCAN+rVV10", "starting_structure": "a calculated one, made by putting other elements into a structure from the Materials Project or the Crystallography Open Database and relaxing it with the learned potential PET-OMat"}, "ground_state": {"method": "r²SCAN+rVV10", "program": "dft", "energy_above_hull_meV_per_atom": 48, "magnetic_order": "none"}, "notes_on_the_results": {"notes": ["Every transition is moved up by 0.20 eV, which without the coupling would make the least direct gap 1.12 eV, as in HSE06. The coupling narrows r²SCAN's least direct gap by 0.46 eV, to 0.46 eV, which the shift makes 0.66 eV. It narrows r²SCAN's band gap by 0.50 eV, and the same change turns the 1.03 eV in HSE06 into 0.53 eV.", "The polarisations' onsets lie close together: their spread, from where one reaches 1 per μm to where all do, is 0.01 eV.", "Up to 8 eV, the mean ε₂, smoothed by 0.1 eV, has peaks of 18 at 2.2 eV and 24 at 3.4 eV.", "Light of 589 nm lies above the direct gap, so the index there is the real part of a complex one, which we haven't tested and which can change fast with the wavelength. The mean index doesn't rise from 656 nm to 486, where it is 4.33 and 3.82, so it has no Abbe number.", "Sunlight (AM1.5G) offers 65.8 mA/cm² above the band gap of 0.53 eV, of which a film 500 nm thick on a mirror, with no reflection at its front, absorbs 58.3 by direct transitions. With only the radiative loss of a perfect absorber with that gap, a film's efficiency would be 14.2%.", "Without the coupling, by the same functional and shift, absorption would reach 1 per μm at 1.35 eV, which is 0.32 eV above its band gap of 1.03 eV; the spread between polarisations would be 0.20 eV; at 589 nm the absorption would be 20 per μm and the index 4.78; a film's efficiency would be 24.7%.", "The remaining notes are on the crystal's structure and ground state.", "Another structure of this formula, one built by analogy with a form of PbBi₂S₄, in space group Pnma, lies 27 meV per atom below the crystal."]}, "run_times": {"this_property": ["r²SCAN single point, 2 runs (7 atoms): 4 s (64 k-points) and 6 s (256 k-points) on 4 vCPUs (AMD EPYC).", "r²SCAN single point with band energies, 2 runs (7 atoms, 128 k-points): 7 s (bands at 15 k-points) and 10 s (bands at 89 k-points) on 4 vCPUs.", "HSE06 single point with band energies (7 atoms, 100 k-points, bands at 5 k-points): 16 s on 16 vCPUs (AMD EPYC).", "r²SCAN+SOC single point with band energies (7 atoms, 100 k-points, with a search for the band edges over many further k-points): 9 s on 16 vCPUs (AMD EPYC).", "r²SCAN+SOC ground state and band symmetries (7 atoms, 6×6×6 k-mesh): 20 s on 16 vCPUs (AMD EPYC).", "r²SCAN+SOC single point with independent-particle optics (7 atoms, 128 k-points, 8,192-point k-mesh for the optics, 136 bands): 4.6 min on 16 vCPUs (AMD EPYC).", "r²SCAN single point with independent-particle optics (7 atoms, 128 k-points, 8,192-point k-mesh for the optics, 68 bands): 40 s on 16 vCPUs (AMD EPYC).", "r²SCAN single point with independent-particle optics (7 atoms, 196 k-points, 68 bands, k·p interpolation between the k-points): 25 s on 4 vCPUs (Intel Xeon).", "Together these used 1.7 vCPU-hours."]}}